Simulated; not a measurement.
{"formula": "Ba2BiScO6", "space_group": "Fm-3m", "property": "spin–orbit splittings at the band edges", "method": {"name": "r²SCAN with spin–orbit coupling", "program": "dft", "known_error": "In our tests on 11 semiconductors with no atom heavier than tellurium, r²SCAN's split-off energies were typically 5% under the measured ones (in Carrier and Wei, arXiv:cond-mat/0403409), while its gaps are usually too narrow, and its spin splittings have had only one test against measurement (Sakano et al., arXiv:1205.3005)."}, "notes": ["The bands, and so the gap, were made self-consistent with spin–orbit coupling, with no atom moved.", "The crystal has an inversion, which with time reversal keeps every level twofold, so no band's spins are split.", "The remaining notes are on the crystal's structure and ground state.", "The gap in r²SCAN is typically 20 to 30% too narrow, by our tests."], "structure": {"cell": {"a": 8.383}, "sites": [["Ba", "8c", 0.25, 0.25, 0.25], ["Bi", "4a", 0, 0, 0], ["Sc", "4b", 0.5, 0.5, 0.5], ["O", "24e", 0.2499, 0, 0]], "relaxed_in": "r²SCAN", "starting_structure": "a calculated one, made by putting other elements into a structure from the Materials Project or the Crystallography Open Database and relaxing it with the learned potential PET-OMat"}, "values": {"r²SCAN_gap_without_the_coupling_eV": 2.38, "r²SCAN_gap_with_the_coupling_eV": 2.41, "valence_top_at": "Γ", "conduction_bottom_at": "X", "valence_spin_splitting_meV": 0, "valence_spin_splitting_coefficient_α_eV_Å": 0, "conduction_spin_splitting_meV": 0, "conduction_spin_splitting_coefficient_α_eV_Å": 0}, "ground_state": {"method": "r²SCAN", "program": "dft", "energy_above_hull_meV_per_atom": 0, "magnetic_order": "none"}, "notes_on_the_results": {"notes": ["Without the coupling, the valence edge at Γ has three levels within 1.0 meV. With it, the second pair of levels there lies under 1 meV lower than the first, and the third 18 meV lower. The closest fit to one threefold level has a split-off energy of 18 meV. That doesn't count as a value, since unrelated levels can fit so small an energy by chance.", "Without the coupling, the conduction edge isn't a threefold level that lies clear of the other bands, so it gets no split-off energy.", "The remaining notes are on the crystal's structure and ground state.", "The crystal's relaxation began in space group R-3 with 10 atoms in the primitive cell, and ended within 0.03 Å of the higher symmetry of space group Fm-3m."]}, "run_times": {"this_property": ["r²SCAN+SOC single point with band energies (10 atoms, 4×4×4 k-mesh, with a search for the band edges over many further k-points): 9 s on 16 vCPUs (AMD EPYC)."]}}